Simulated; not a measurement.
{"formula": "Ga3AlP4", "space_group": "P-43m", "property": "point defect", "of": {"defect": "Mg on Al's site"}, "method": {"name": "HSE06 supercell at one k-point, with the atoms relaxed from where r²SCAN left them after a search in PBEsol, and corrected for its size, with r²SCAN's changes of energy in a larger supercell of 96 atoms", "program": "VASP 6.6.1, with our DFT code for the band gap and the permittivities, and pydefect 0.10.1 for the correction", "known_error": "Only two deep acceptors' levels were checked, which were 0.06 and 0.13 eV deeper than measured; those tests had no larger supercell and no relaxation in the hybrid."}, "notes": ["Only the nearest neighbours are listed, so longer bonds may be left out.", "A shallow level's depth isn't the hybrid's own, since the model takes its mass and permittivity from the study in r²SCAN.", "The remaining notes are on the crystal's structure and ground state.", "The gap in r²SCAN is typically 20 to 30% too narrow, by our tests."], "values": {"host_band_gap_eV": 2.29, "stable_charges": [0, -1], "transition_levels": [{"charges": "0/-1", "above_valence_band_eV": 0.08, "below_conduction_band_eV": 2.22, "kind": "shallow acceptor"}]}, "structure": {"cell": {"a": 5.46}, "sites": [["Ga", "3c", 0, 0.5, 0.5], ["Al", "1a", 0, 0, 0], ["P", "4e", 0.25, 0.25, 0.25]], "relaxed_in": "r²SCAN", "starting_structure": "an ordered model of a disordered alloy, made by putting other elements into a structure from the Materials Project or the Crystallography Open Database and relaxing it with the learned potential PET-OMat"}, "ground_state": {"method": "r²SCAN", "program": "our DFT code", "energy_above_hull_meV_per_atom": 3, "magnetic_order": "none"}, "notes_on_the_results": {"notes": ["Charges from +3 to −1 were calculated, in a supercell of 48 atoms whose images lie 9.5 Å apart. There, at one mean-value k-point, away from Γ, VASP relaxed 13 defect structures with PBEsol, and then, with r²SCAN, the best at each charge that the defect held. A relaxation stops, often at its first step in the second functional, once it is predicted to gain under 4 meV more in the first or 8 meV in the second, and that gain is counted. One that runs out of steps may have up to 50 meV left. The size correction (after Kumagai and Oba) uses a static permittivity of 10.9.", "VASP then relaxed the perfect cell and five of the defect's structures in HSE06, on the same lattice. The perfect cell's atoms hardly moved. The valence-band top is the perfect cell's highest level, moved by r²SCAN's step from its k-point to the true top, and the gap of 2.3 eV is HSE06's by our DFT code.", "With r²SCAN, VASP also relaxed the states that are stable or nearly so in a larger supercell, of 96 atoms whose images lie 13.4 Å apart, and corrected them likewise. That changed their energies by +0.02 eV at −1. HSE06 wasn't run in that cell, and its energies at those charges are given the same changes.", "As the Fermi level rises through the gap, the defect's charge goes from 0 to −1. (0/−1) is shallow: no deeper state of its hole was found, and a hydrogen-like model with a calculated band mass of 0.67 free-electron masses binds it by roughly 0.076 eV. No positive state was found to be stable in the gap (though the crossing (+1/−1) lies only 0.50 eV inside the valence band).", "Counting from the valence-band top, the study from r²SCAN's energies, in the same gap, has (0/−1) shallow, about 0.076 eV from the valence-band top by a hydrogen-like model.", "At a charge of −1, it has 4 P at 2.46 Å, where Al had 4 P at 2.36 Å.", "The defect's own relaxation in HSE06 gained 0.62 eV at +3, 0.07 eV at +2, 0.03 eV at +1, 0.01 eV at 0 and 0.00 eV at −1."]}, "run_times": {"this_property": ["Our DFT code, r²SCAN single point (8 atoms, 54 k-points): 4 s on 4 vCPUs (AMD EPYC).", "Our DFT code, HSE06 single point with band energies (8 atoms, 54 k-points, bands at 2 k-points): 17 s on 16 vCPUs (AMD EPYC).", "Our DFT code, r²SCAN single point with band energies (8 atoms, 108 k-points, bands at 4 k-points): 5 s on 4 vCPUs (AMD EPYC).", "Our DFT code, r²SCAN DFPT Γ-point phonons, permittivity and Born charges with their ground state (8 atoms, 5×5×5 k-mesh, 5×5×5 k-mesh for the density and further k-points of its own for the field's response): 19 s on 16 vCPUs (AMD EPYC).", "pydefect, finite-size charge corrections, 22 runs: 2 to 3 s each on 4 vCPUs, summing to 49 s.", "Its runs, timed or not, include those on the perfect crystal, and the semilocal search for the defect's structures."]}}